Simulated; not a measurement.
{"formula": "AgCrZrSe4", "space_group": "Imma", "property": "orbital make-up of the electronic states", "method": {"name": "r²SCAN, with Löwdin's projections of the states", "program": "our DFT code", "known_error": "In our tests on 61 crystals, our DFT code and VASP agreed within 0.05 eV on a centre and 1 point on a share nine times in ten, but another choice of orbitals often changes a share by 10 to 60% of itself, and typically moves a centre by 0.1 eV, or by 0.3 for an early metal's d and 0.7 for a metal's p."}, "notes": ["Our DFT code projects the states on free atoms' orbitals, made orthogonal by Löwdin's method, and our own script averages over energy, so counts and shares are approximate.", "A shell's centre is the mean energy of the middle 80% of its filled states, over all its element's atoms, and its marks are the means around their 10% and 90% points. Its count includes its share of the bonds, so a formally empty shell has one too.", "The shares of the highest filled and the lowest empty state are means over any states that are degenerate with them. Those within 0.3 eV can differ, since a flatter band nearby can outweigh that state.", "The rest of the states lies in shells that aren't named, such as most elements' outer s, or in no orbital, as between the atoms. Most metals' empty p shells aren't projected on, so their neighbours' counts and shares take in part of that weight.", "These states are calculated without spin–orbit coupling, which would split Se 4p.", "The remaining notes are on the crystal's structure and ground state.", "r²SCAN can choose the wrong magnetic order, or give one to a crystal that really has none."], "caution": "The crystal's structure or ground state is in some doubt; see the notes after the results.", "values": {"filled_shells": {"Ag 4d": {"electrons_per_atom": 9.8, "centre_eV": -3.67, "lower_mark_eV": -4.7, "upper_mark_eV": -1.8}, "Cr 3d": {"electrons_per_atom": 4.7, "centre_eV": -2.33, "lower_mark_eV": -4.5, "upper_mark_eV": -1.1}, "Zr 4d": {"electrons_per_atom": 2.6, "centre_eV": null, "lower_mark_eV": null, "upper_mark_eV": -1.4}, "Se 4p": {"electrons_per_atom": 4.7, "centre_eV": -2.97, "lower_mark_eV": -4.9, "upper_mark_eV": -1.0}}, "shares_within_0.3_eV_of_the_valence_band_top_percent": {"Se 4p": 79, "Ag 4d": 12, "Zr 4d": 3, "Cr 3d": 3, "the rest": 2}, "shares_within_0.3_eV_of_the_conduction_band_bottom_percent": {"Zr 4d": 52, "Cr 3d": 25, "Se 4p": 14, "Ag 4d": 1, "the rest": 8}, "shares_of_the_highest_filled_state_percent": {"Se 4p": 85, "Ag 4d": 13, "the rest": 2}, "shares_of_the_lowest_empty_state_percent": {"Zr 4d": 74, "Se 4p": 7, "Cr 3d": 6, "Ag 4d": 1, "the rest": 12}}, "structure": {"cell": {"a": 7.77, "b": 7.834, "c": 10.932}, "sites": [["Ag", "4e", 0, 0.25, 0.6361], ["Cr", "4c", 0.25, 0.25, 0.25], ["Zr", "4a", 0, 0, 0], ["Se", "8h", 0, 0.0338, 0.2453], ["Se", "8i", 0.2383, 0.25, 0.0132]], "relaxed_in": "r²SCAN", "starting_structure": "a calculated one, made by putting other elements into a structure from the Materials Project or the Crystallography Open Database and relaxing it with the learned potential PET-OMat"}, "ground_state": {"method": "r²SCAN", "program": "our DFT code", "energy_above_hull_meV_per_atom": 14, "magnetic_order": "antiferromagnetic"}, "notes_on_the_results": {"notes": ["Part of Zr 4d lies far down, among the s bands, which pull its lower mark down to −9.5 eV, and can pull its centre too, which comes out at −3.40 eV, so neither is given as a value.", "Energies are from the valence-band top, and states are counted down to −12 eV, or −17 for Cr 3d, Zr 4d and Se 4p. A shell may have gaps between its marks, so its centre is a mean and needn't be a level. Weight in a distant band can pull a mark far out, and the centre too.", "The remaining notes are on the crystal's structure and ground state.", "The crystal's relaxation began in space group Ima2 with 14 atoms in the primitive cell, and ended within 0.03 Å of the higher symmetry of space group Imma.", "Without a U, the gap in r²SCAN of a compound with moments on an open d shell can be several times too narrow."]}, "run_times": {"this_property": ["Our DFT code, r²SCAN single point with density of states (28 atoms, 48 k-points, 245-point k-mesh for the density of states, spin-polarised): 7.4 min on 16 vCPUs (AMD EPYC)."]}}